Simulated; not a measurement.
{"formula": "HgV2(P2O7)2", "space_group": "P-1", "property": "electronic permittivity and Born charges", "method": {"name": "HSE06 perturbation theory, with the ions held, on the structure from r²SCAN+U (U = 1 eV on V), in its magnetic order", "program": "dft", "known_error": "In our tests of HSE06 on 15 magnetic insulators, beside four in which it gave no value or didn't finish, the electronic permittivity was typically 6% from the measured one, and no crystal's mean error was much over 10%, except in two compounds of Eu, whose values were 20 and 51% too high."}, "notes": ["The indices and the reflectance, at normal incidence, hold well below the gap and above the vibrations, and the polarisability is by Clausius and Mossotti's relation. A single permittivity is a mean over directions, and the single index and the reflectance follow from the mean electronic permittivity. The principal indices are listed lowest first, and the birefringence is their spread.", "Tensors have x along a and y in the plane of a and b, and a Born tensor is that of the atom at its site's listed position, with a row for each direction of the field. An element's sites are numbered in the structure's order.", "The structure's stability wasn't tested in HSE06.", "The values leave out spin–orbit coupling.", "The remaining notes are on the crystal's structure and ground state.", "In our tests on oxides, the gap in r²SCAN with a U missed measured ones by 0.5 eV on average, and was about as often too wide as too narrow.", "r²SCAN+U can choose the wrong magnetic order, or give one to a crystal that really has none."], "caution": "Some of these results are doubtful; see the notes after them.", "values": {"electronic_permittivity": 3.08, "refractive_index": 1.75, "principal_refractive_indices": [1.708, 1.744, 1.811], "birefringence": 0.103, "reflectance_below_the_gap": 0.075, "electronic_polarisability_Å3_per_formula_unit": 25.5, "electronic_permittivity_tensor": [[3.01, -0.03, 0.05], [-0.03, 3.18, 0.15], [0.05, 0.15, 3.05]], "born_charges_e": [{"site": "Hg", "mean": 2.28, "tensor": [[1.56, -0.05, 0.13], [0.03, 2.95, 0.14], [0.02, 0.17, 2.33]]}, {"site": "V1", "mean": 3.95, "tensor": [[4.23, 0.45, -0.34], [0, 3.62, 0.41], [0.51, 0.55, 3.99]]}, {"site": "V2", "mean": 3.65, "tensor": [[3.85, -0.55, 0.81], [-0.38, 3.4, -0.18], [0.11, 0.67, 3.7]]}, {"site": "P1", "mean": 3.91, "tensor": [[3.93, -0.42, 0.14], [-0.3, 4.03, 0.46], [0.06, -0.62, 3.77]]}, {"site": "P2", "mean": 4.06, "tensor": [[4.37, 0.02, 0], [0, 3.95, 0.75], [-0.08, 0.73, 3.86]]}, {"site": "O1", "mean": -1.72, "tensor": [[-1.08, 0.25, -0.11], [0.16, -2.16, 0.84], [-0.11, 0.98, -1.9]]}, {"site": "O2", "mean": -1.72, "tensor": [[-1.6, -0.1, 0.67], [0.04, -1.82, -0.43], [0.73, -0.11, -1.72]]}, {"site": "O3", "mean": -1.93, "tensor": [[-2.38, 0.79, 0.44], [0.9, -1.6, -0.37], [0.49, -0.4, -1.82]]}, {"site": "O4", "mean": -1.86, "tensor": [[-1.41, -0.78, -0.16], [-0.78, -2.89, -0.46], [-0.21, -0.44, -1.27]]}, {"site": "O5", "mean": -1.88, "tensor": [[-2.58, 0.71, -1.09], [0.69, -1.34, 0.36], [-0.98, 0.41, -1.72]]}, {"site": "O6", "mean": -1.89, "tensor": [[-2.44, -0.69, -0.87], [-0.82, -1.48, -0.72], [-0.95, -0.57, -1.77]]}, {"site": "O7", "mean": -1.91, "tensor": [[-1.63, 0.29, 0.68], [0.29, -1.67, -0.61], [0.72, -0.67, -2.44]]}]}, "structure": {"cell": {"a": 4.86, "b": 6.916, "c": 8.114, "alpha": 93.03, "beta": 93.28, "gamma": 106.1}, "sites": [["Hg", "1a", 0, 0, 0], ["V", "1b", 0, 0, 0.5], ["V", "1e", 0.5, 0.5, 0], ["P", "2i", 0.0286, 0.6406, 0.7577], ["P", "2i", 0.3804, 0.7576, 0.3071], ["O", "2i", 0.1234, 0.8188, 0.6589], ["O", "2i", 0.1332, 0.3034, 0.0901], ["O", "2i", 0.1737, 0.8873, 0.3108], ["O", "2i", 0.2071, 0.5317, 0.3479], ["O", "2i", 0.2673, 0.5569, 0.8169], ["O", "2i", 0.3747, 0.1918, 0.5623], ["O", "2i", 0.4702, 0.742, 0.1293]], "relaxed_in": "r²SCAN+U (U = 1 eV on V)", "starting_structure": "a measured one from the Crystallography Open Database"}, "ground_state": {"method": "r²SCAN+U", "program": "dft", "energy_above_hull_meV_per_atom": 0, "magnetic_order": "ferromagnetic", "kind_of_order_is_decided_in_this_method": false}, "notes_on_the_results": {"notes": ["Where the gap without exact exchange is narrow or closed, as it is here, HSE06's electronic permittivity can be far off.", "The remaining notes are on the crystal's structure and ground state.", "The magnetic order is undecided, since the lowest states are too close to rank with confidence.", "The gap depends on the order: in r²SCAN+U and on the same k-points, another state, with opposed spins and no net moment, has a gap that is 0.11 eV wider."]}, "run_times": {"this_property": ["HSE06 single point (21 atoms, 36 k-points, spin-polarised): 26 min on 16 vCPUs (Intel Xeon).", "HSE06 DFPT permittivity and Born charges with their ground state (21 atoms, 36 k-points, further k-points of its own for the field's response, spin-polarised): 16 min on 32 vCPUs (Intel Xeon).", "Together these used 15 vCPU-hours."]}}